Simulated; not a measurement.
{"formula": "Cu10Si3", "space_group": "P6_3/m", "property": "electric field gradients and quadrupole couplings", "method": {"name": "r²SCAN", "program": "dft", "known_error": "In our tests on 74 crystals, 83 quadrupole couplings of various elements lay typically 10% from the measured ones, and within 25% four times in five, though small ones can be far off."}, "caution": "Some of these results are doubtful; see the notes after them.", "values": {"sites": null}, "structure": {"cell": {"a": 6.987, "c": 7.306}, "sites": [["Cu", "2b", 0, 0, 0], ["Cu", "2c", "1/3", "2/3", 0.25], ["Cu", "4f", "1/3", "2/3", 0.5895], ["Cu", "12i", 0.0247, 0.3472, 0.0821], ["Si", "6h", 0.3266, 0.3113, 0.25]], "relaxed_in": "r²SCAN", "starting_structure": "a guess, made by putting other elements into another crystal's structure, and relaxing or resizing it with learned potentials"}, "ground_state": {"method": "r²SCAN", "program": "dft", "energy_above_hull_meV_per_atom": 81, "magnetic_order": "none"}, "notes_on_the_results": {"notes": ["The gradients are for atoms at rest. Vzz is the tensor's principal value of largest size, in 10²¹ V/m², and η its asymmetry. C_Q is the size of eQVzz/h, for ⁶³Cu, which has spin 3/2 and Q = −220 mb (Stone, IAEA, INDC(NDS)-0833, 2021). A site's number counts its element's sites in the structure's order. None is given as a value, since a gradient at Cu didn't settle.", "At Cu1, Vzz = +4.08 along c and η = 0, so ⁶³Cu has C_Q = 21.7 MHz and its NQR line at 10.9 MHz. A coarser mesh of k-points changes it by 5%.", "The gradient at Cu2 didn't settle, since its Vzz of about +0.19 changes by 0.25 on a coarser mesh of k-points.", "At Cu3, Vzz = +0.91 along c (towards a neighbouring Cu) and η = 0, so ⁶³Cu has C_Q = 4.86 MHz and its NQR line at 2.43 MHz. A coarser mesh of k-points changes it by 14%.", "The gradient at Cu4 didn't settle, since its Vzz of about −1.13 changes by 0.31 on a coarser mesh of k-points.", "By Löwdin's projections, Cu1's d orbitals hold 9.79 electrons, and dxy + dx²−y² − (dxz + dyz)/2 − dz² is −0.03, with z along the axis of Vzz; Cu3's d orbitals hold 9.78 electrons, and dxy + dx²−y² − (dxz + dyz)/2 − dz² is −0.02, with z along the axis of Vzz. These counts move charge from anions to cations, so they compare only between sites with like neighbours, and to about 0.03 electron. A positive imbalance makes Vzz more positive, but uneven p orbitals, which aren't counted, often outweigh it.", "Vzz at other sites: Si +2.12.", "At another element's site that isn't called unsure, a coarser mesh of k-points may change the gradient by up to a quarter, or by 0.04 × 10²¹ V/m² where it is small.", "The remaining notes are on the crystal's structure and ground state.", "Another structure of this formula, one built by analogy with a form of Cu₁₀Sn₃, in space group P6_3, lies 50 meV per atom below the crystal."]}, "run_times": {"this_property": ["r²SCAN single point with electric field gradients, 2 runs (26 atoms): 26 s (448 k-points) and 26 s (6×6×6 k-mesh) on 16 vCPUs (AMD EPYC).", "r²SCAN single point (26 atoms, 7×7×7 k-mesh): 29 s on 16 vCPUs (AMD EPYC).", "Together these used 22 vCPU-minutes."]}}